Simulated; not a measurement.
{"formula": "LiNiPO4", "space_group": "Cmcm", "property": "magnetic ground state among collinear orders", "method": {"name": "r²SCAN+U (U = 2.4 eV on Ni)", "program": "dft", "known_error": "On oxides and halides with a U in our tests, it told rightly whether a magnet has a net moment or is an antiferromagnet in 158 of 184, missed measured ordered moments by 0.3 μB on average, and gave an order to 10 of 11 that really have none. Its competing phases and elements may have used one too. Put on one zero, their energies agreed within 0.13 meV per atom in nine of ten, but about one magnetic run in fifty ended in another state."}, "notes": ["The moments are spins alone, and a site's is that within a sphere whose radius is about 0.4 of its atom's shortest bond.", "A label such as O2 counts that element's sites, in the structure's order.", "The measured crystal that matches it was made under high pressure, and may be only metastable at normal pressure.", "In our tests on oxides of divalent Mn or Ni, the gap in r²SCAN with a U was mostly too narrow, by up to 1.8 eV."], "caution": "Some of these results are doubtful; see the notes after them.", "structure": {"cell": {"a": 5.376, "b": 8.143, "c": 6.11}, "sites": [["Li", "4c", 0, 0.3295, 0.25], ["Ni", "4a", 0, 0, 0], ["P", "4c", 0, 0.6491, 0.25], ["O", "8f", 0, 0.2462, 0.5443], ["O", "8g", 0.2308, 0.531, 0.25]], "relaxed_in": "r²SCAN+U (U = 2.4 eV on Ni)", "starting_structure": "a measured one from the Crystallography Open Database"}, "values": {"magnetic_order": "antiferromagnetic", "kind_of_order_is_decided_in_this_method": true, "net_moment_μB_per_formula_unit": 0.0, "site_moments_μB": {"Ni": [1.73, -1.73], "O2": [0.05, -0.05]}, "list_of_orders": [{"order": "the ground state's order (spins opposed in none of the Ni–Ni pairs at 3.06 Å and all at 4.88 Å)", "energy_meV_per_magnetic_atom": -6.7}, {"order": "spins opposed in none of the Ni–Ni pairs at 3.06 Å and half at 4.88 Å", "energy_meV_per_magnetic_atom": -5.8}, {"order": "spins opposed in half of the Ni–Ni pairs at 3.06 Å and half at 4.88 Å", "energy_meV_per_magnetic_atom": -4.6}, {"order": "spins opposed in all of the Ni–Ni pairs at 3.06 Å and none at 4.88 Å", "energy_meV_per_magnetic_atom": -3.7}, {"order": "parallel spins", "energy_meV_per_magnetic_atom": 0}]}, "ground_state": {"method": "r²SCAN+U", "program": "dft", "energy_above_hull_meV_per_atom": 0}, "notes_on_the_results": {"notes": ["By their coarse meshes of k-points, the list's energies can be several meV off.", "Spins are parallel out to 3.06 Å, and opposed in all of the Ni–Ni pairs at 4.88 Å and in none at 5.38 Å. The spins form alternating (010) layers, 4.1 Å apart.", "This is the lowest state found from ten collinear starts. The list's distances and energies, per Ni, are from rougher runs with fewer k-points, on the structure relaxed from parallel spins. With the full k-points, and relaxed only where that promised a gain, this state lies 6.7 meV per Ni below parallel spins. Relaxing this order promised next to no gain, so its structure is the one to which the parallel start relaxed. The list leaves out further states, from −3.2 up."]}}